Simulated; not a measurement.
{"formula": "MnVO3", "space_group": "Pnma", "property": "effective masses", "method": {"name": "r²SCAN+U without spin–orbit coupling or phonons, as the bare bands' conductivity masses, averaged over each edge's carriers at 300 K", "program": "The DFT code and BoltzTraP2 26.3.1"}, "notes": ["A carrier's mass is the harmonic mean over directions.", "The distance to the next band is the least at one k-point, among the states within 0.1 eV of the edge.", "The moments are held in their order, which a real crystal may have lost at 300 K. Another order, even of nearly the same energy, can halve or double a heavy mass.", "Values are capped at 50 mₑ. A heavier mass is only rough, and the interpolation's noise can make it far too light.", "These masses can depend strongly on the U, and with the same U two codes differed by a quarter in one of our tests. Real carriers in such a crystal may hop as small polarons, which are left out.", "Coordinates of k are in the reciprocal axes of the conventional cell.", "The remaining notes are on the crystal's structure and ground state.", "A real form can lie above another if it is made at high pressure or temperature. DFT can also misrank two forms, as r²SCAN puts rutile above anatase, and hcp Co above bcc.", "In our tests on oxides, the gap in r²SCAN with a U missed measured ones by 0.5 eV on average, and was about as often too wide as too narrow.", "r²SCAN+U can choose the wrong magnetic order, or give one to a crystal that really has none."], "caution": "Some of these results are doubtful; see the notes after them.", "values": {"electron_mass_mₑ": 1.4, "electron_masses_by_direction_mₑ": {"along a": 0.6, "along c": 1.9, "along b": "over 50"}, "electron_density_of_states_mass_mₑ": 3.0, "effective_density_of_conduction_states_at_300_K_per_cm3": 1.3e+20, "conduction_bottom_at": "Γ", "distance_to_the_next_conduction_band_of_its_spin_eV": 0.62, "hole_mass_mₑ": 4.6, "hole_masses_by_direction_mₑ": {"along b": 3.1, "along a": 4.2, "along c": 10}, "hole_density_of_states_mass_mₑ": 4.9, "effective_density_of_valence_states_at_300_K_per_cm3": 2.8e+20, "valence_top_at": "zone-boundary point k = (0, 0.5, 0)", "distance_to_the_next_valence_band_of_its_spin_eV": 0.07}, "structure": {"cell": {"a": 5.212, "b": 7.501, "c": 5.118}, "sites": [["Mn", "4c", 0.0483, 0.25, 0.4932], ["V", "4a", 0, 0, 0], ["O", "4c", 0.4509, 0.25, 0.61], ["O", "8d", 0.2023, 0.5574, 0.6798]], "relaxed_in": "r²SCAN+U (U = 1.7 eV on Mn and 1 eV on V)", "starting_structure": "a calculated one from the Materials Project"}, "ground_state": {"method": "r²SCAN+U", "program": "dft", "energy_above_hull_meV_per_atom": 57, "magnetic_order": "antiferromagnetic"}, "notes_on_the_results": {"notes": ["The conduction band comes within 0.02 eV of its bottom at the zone-boundary point k = (0, 0.5, 0) too.", "Electrons, whose edge lies at Γ: 0.60 mₑ along a, 1.92 along c and 290 along b, with a harmonic mean of 1.37. Their band comes within 0.02 eV of that edge at the zone-boundary point k = (0, 0.5, 0), where the gap counts as direct. Their density-of-states mass, with all bands and valleys, is 3.02 mₑ. At the edge's own wavevector, the next band of its spin lies 0.66 eV higher. Among the states within 0.1 eV of the edge, that vertical distance falls to about 0.62 eV.", "HSE06 puts the valence top at zone-boundary point k = (0, 0, 0.5), so the holes' masses may differ from these.", "The gap of these bands, 0.42 eV, is well under HSE06's, 1.53, but HSE06 can overstate the gaps of such compounds, so either may be the nearer.", "The real crystal may be a metal, without these band edges.", "The remaining notes are on the crystal's structure and ground state.", "Another structure of this formula, one from OQMD in space group P-1, lies 46 meV per atom below the crystal.", "In its magnetic order, a distortion shifts atoms by up to 0.07 Å, which is averaged out in the structure that is given."], "on_the_method": {"known_error": "We have no test on magnets or on bands as narrow as its holes', whose masses depend strongly on the functional and the U, and whose real carriers often hop as small polarons."}}, "run_times": {"this_property": ["r²SCAN+U single point with band energies, 5 runs (20 atoms, 200 k-points, spin-polarised): from 48 s (bands at 258 k-points) to 2.1 min (bands at 320 k-points) on 16 vCPUs, summing to 5.6 min.", "BoltzTraP2, band interpolation and Boltzmann transport (20 atoms, 8 bands, 590 irreducible k-points): 7 s on 4 vCPUs (Intel Xeon).", "Together these used 91 vCPU-minutes."]}}